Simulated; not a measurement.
{"formula": "BaSr2Fe2O6", "space_group": "I4/mmm", "property": "magnetic ground state among collinear orders", "method": {"name": "r²SCAN+U (U = 2.5 eV on Fe)", "program": "dft", "known_error": "On oxides and halides with a U in our tests, it told rightly whether a magnet has a net moment or is an antiferromagnet in 158 of 184, missed measured ordered moments by 0.3 μB on average, and gave an order to 10 of 11 that really have none. Its competing phases and elements may have used one too. Put on one zero, their energies agreed within 0.13 meV per atom in nine of ten, but about one magnetic run in fifty ended in another state."}, "notes": ["The moments are spins alone, and a site's is that within a sphere whose radius is about 0.4 of its atom's shortest bond.", "A label such as O1 counts that element's sites, in the structure's order.", "In our tests on oxides, the gap in r²SCAN with a U missed measured ones by 0.5 eV on average, and was about as often too wide as too narrow."], "caution": "Some of these results are doubtful; see the notes after them.", "structure": {"cell": {"a": 3.929, "c": 20.738}, "sites": [["Ba", "2a", 0, 0, 0], ["Sr", "4e", 0, 0, 0.1823], ["Fe", "4e", 0, 0, 0.3912], ["O", "4e", 0, 0, 0.3008], ["O", "8g", 0, 0.5, 0.0915]], "relaxed_in": "r²SCAN+U (U = 2.5 eV on Fe)", "starting_structure": "a calculated one from the Open Quantum Materials Database"}, "values": {"magnetic_order": "antiferromagnetic", "kind_of_order_is_decided_in_this_method": true, "net_moment_μB_per_formula_unit": 0.0, "site_moments_μB": {"Fe": [3.7, -3.7], "O1": [0.2, -0.2]}, "list_of_orders": [{"order": "the ground state's order (spins opposed in all of the Fe–Fe pairs at 3.95 Å, all at 4.50 Å and half at 6.47 Å)", "energy_meV_per_magnetic_atom": -186}, {"order": "spins opposed in all of the Fe–Fe pairs at 3.95 Å, none at 4.50 Å and half at 6.47 Å", "energy_meV_per_magnetic_atom": -185}, {"order": "spins opposed in half of the Fe–Fe pairs at 3.95 Å, all at 4.50 Å and half at 6.47 Å", "energy_meV_per_magnetic_atom": -108}, {"order": "spins opposed in half of the Fe–Fe pairs at 3.95 Å, none at 4.50 Å and half at 6.47 Å", "energy_meV_per_magnetic_atom": -105}, {"order": "parallel spins", "energy_meV_per_magnetic_atom": 0}]}, "ground_state": {"method": "r²SCAN+U", "program": "dft", "energy_above_hull_meV_per_atom": 29}, "notes_on_the_results": {"notes": ["By their coarse meshes of k-points, the list's energies can be several meV off.", "Spins are opposed in all of the Fe–Fe pairs at 3.93 Å and in all at 4.51 Å. The pairs that O bridges at over 140° are Fe–O–Fe at 3.93 Å (159°), all opposed.", "This is the lowest state found from nine collinear starts. The list's distances and energies, per Fe, are from rougher runs with fewer k-points, on the structure relaxed from parallel spins. With the two compared states relaxed and with the full k-points, this state lies 190 meV per Fe below parallel spins. The list leaves out further states, from −5.9 up. In the list, the state at 0 is a metal."]}}